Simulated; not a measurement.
{"formula": "C10H13NOS", "space_group": "P-1", "property": "electric field gradients and quadrupole couplings", "method": {"name": "r²SCAN+rVV10", "program": "dft", "known_error": "In our tests on 74 crystals, 83 quadrupole couplings of various elements lay typically 10% from the measured ones, and within 25% four times in five, though small ones can be far off."}, "notes": ["The gradients are for atoms at rest. Vzz is the tensor's principal value of largest size. A coupling is the size of eQVzz/h, for the isotope's tabulated quadrupole moment Q (Stone, IAEA, INDC(NDS)-0833, 2021). A site's number counts its element's sites in the structure's order.", "Our tests had no ²H, and no ¹⁴N in a molecule. Where water or a CH₃, NH₃ or NH₄ group turns, a measured coupling is an average, and can be far smaller.", "The remaining notes are on the crystal's structure and ground state.", "In a crystal of molecules, the gap in r²SCAN+rVV10 was typically 35 to 45% narrower than by G₀W₀ in our tests."], "structure": {"cell": {"a": 5.792, "b": 7.112, "c": 11.946, "alpha": 87.86, "beta": 82.83, "gamma": 82.53}, "sites": [["C", "2i", 0.0322, 0.108, 0.2492], ["C", "2i", 0.0922, 0.7899, 0.5589], ["C", "2i", 0.1149, 0.2918, 0.4365], ["C", "2i", 0.1283, 0.8844, 0.6545], ["C", "2i", 0.2189, 0.4718, 0.8655], ["C", "2i", 0.2371, 0.1942, 0.2451], ["C", "2i", 0.2186, 0.3465, 0.7668], ["C", "2i", 0.2783, 0.2861, 0.3407], ["C", "2i", 0.2715, 0.7736, 0.4566], ["C", "2i", 0.4319, 0.7283, 0.8975], ["H", "2i", 0.0019, 0.9613, 0.8253], ["H", "2i", 0.0543, 0.5647, 0.8836], ["H", "2i", 0.0729, 0.2627, 0.7834], ["H", "2i", 0.1502, 0.3626, 0.5103], ["H", "2i", 0.1973, 0.733, 0.3829], ["H", "2i", 0.1948, 0.433, 0.6906], ["H", "2i", 0.2569, 0.3913, 0.942], ["H", "2i", 0.2855, 0.9528, 0.6537], ["H", "2i", 0.343, 0.9074, 0.437], ["H", "2i", 0.3647, 0.0677, 0.0933], ["H", "2i", 0.4193, 0.6659, 0.4702], ["H", "2i", 0.3825, 0.2508, 0.7528], ["H", "2i", 0.4359, 0.3518, 0.3409], ["O", "2i", 0.4053, 0.588, 0.8331], ["N", "2i", 0.3913, 0.1737, 0.1442], ["S", "2i", 0.2665, 0.7836, 0.02]], "relaxed_in": "r²SCAN+rVV10", "starting_structure": "a measured one from the Crystallography Open Database"}, "values": {"sites": {"C1": {"Vzz_1e21_V_per_m2": 2.39, "asymmetry": 0.29}, "C2": {"Vzz_1e21_V_per_m2": 2.72, "asymmetry": 0.32}, "C3": {"Vzz_1e21_V_per_m2": 2.69, "asymmetry": 0.19}, "C4": {"Vzz_1e21_V_per_m2": 2.69, "asymmetry": 0.19}, "C5": {"Vzz_1e21_V_per_m2": 5.4, "asymmetry": 0.12}, "C6": {"Vzz_1e21_V_per_m2": -2.99, "asymmetry": 0.11}, "C7": {"Vzz_1e21_V_per_m2": 0.65, "asymmetry": 0.2}, "C8": {"Vzz_1e21_V_per_m2": 2.49, "asymmetry": 0.34}, "C9": {"Vzz_1e21_V_per_m2": 0.63, "asymmetry": 0.79}, "C10": {"Vzz_1e21_V_per_m2": -2.28, "asymmetry": 0.72}, "H1": {"Vzz_1e21_V_per_m2": 2.81, "asymmetry": 0.08, "isotope": "2H", "quadrupole_coupling_size_MHz": 0.194, "highest_NQR_line_MHz": 0.15}, "H2": {"Vzz_1e21_V_per_m2": 2.71, "asymmetry": 0.08, "isotope": "2H", "quadrupole_coupling_size_MHz": 0.187, "highest_NQR_line_MHz": 0.144}, "H3": {"Vzz_1e21_V_per_m2": 2.85, "asymmetry": 0.02, "isotope": "2H", "quadrupole_coupling_size_MHz": 0.197, "highest_NQR_line_MHz": 0.149}, "H4": {"Vzz_1e21_V_per_m2": 2.89, "asymmetry": 0.07, "isotope": "2H", "quadrupole_coupling_size_MHz": 0.2, "highest_NQR_line_MHz": 0.153}, "H5": {"Vzz_1e21_V_per_m2": 2.81, "asymmetry": 0.04, "isotope": "2H", "quadrupole_coupling_size_MHz": 0.194, "highest_NQR_line_MHz": 0.148}, "H6": {"Vzz_1e21_V_per_m2": 2.8, "asymmetry": 0.03, "isotope": "2H", "quadrupole_coupling_size_MHz": 0.194, "highest_NQR_line_MHz": 0.147}, "H7": {"Vzz_1e21_V_per_m2": 2.71, "asymmetry": 0.08, "isotope": "2H", "quadrupole_coupling_size_MHz": 0.187, "highest_NQR_line_MHz": 0.144}, "H8": {"Vzz_1e21_V_per_m2": 2.87, "asymmetry": 0.07, "isotope": "2H", "quadrupole_coupling_size_MHz": 0.198, "highest_NQR_line_MHz": 0.152}, "H9": {"Vzz_1e21_V_per_m2": 2.79, "asymmetry": 0.03, "isotope": "2H", "quadrupole_coupling_size_MHz": 0.193, "highest_NQR_line_MHz": 0.146}, "H10": {"Vzz_1e21_V_per_m2": 2.99, "asymmetry": 0.21, "isotope": "2H", "quadrupole_coupling_size_MHz": 0.206, "highest_NQR_line_MHz": 0.166}, "H11": {"Vzz_1e21_V_per_m2": 2.8, "asymmetry": 0.03, "isotope": "2H", "quadrupole_coupling_size_MHz": 0.193, "highest_NQR_line_MHz": 0.146}, "H12": {"Vzz_1e21_V_per_m2": 2.8, "asymmetry": 0.03, "isotope": "2H", "quadrupole_coupling_size_MHz": 0.193, "highest_NQR_line_MHz": 0.146}, "H13": {"Vzz_1e21_V_per_m2": 2.94, "asymmetry": 0.07, "isotope": "2H", "quadrupole_coupling_size_MHz": 0.203, "highest_NQR_line_MHz": 0.156}, "O": {"Vzz_1e21_V_per_m2": 16.0, "asymmetry": 0.37, "isotope": "17O", "quadrupole_coupling_size_MHz": 9.87, "highest_NQR_line_MHz": 2.89}, "N": {"Vzz_1e21_V_per_m2": -7.11, "asymmetry": 0.48, "Vzz_axis": "at 89° to the line to its nearest atom, an H", "isotope": "14N", "quadrupole_coupling_size_MHz": 3.51, "highest_NQR_line_MHz": 3.06}, "S": {"Vzz_1e21_V_per_m2": 20.1, "asymmetry": 0.73, "isotope": "33S", "quadrupole_coupling_size_MHz": 33.6, "highest_NQR_line_MHz": 18.2}}}, "ground_state": {"method": "r²SCAN+rVV10", "program": "dft", "energy_above_hull_meV_per_atom": 145, "magnetic_order": "none"}, "notes_on_the_results": {"notes": ["By Löwdin's projections, N's p orbital along the axis of Vzz holds 1.57 electrons, and the two across it 1.24 each on average. These counts move charge from anions to cations, so they compare only between sites with like neighbours, and to about 0.03 electron. In our tests such counts followed large changes of a gradient, but not always those of about 10%.", "The remaining notes are on the crystal's structure and ground state.", "Its volume ends 7% smaller than in the measured structure from which it began. The calculation leaves out thermal and zero-point expansion."]}, "run_times": {"this_property": ["r²SCAN+rVV10 single point with electric field gradients (52 atoms, 96 k-points): 11 s on 16 vCPUs (AMD EPYC).", "r²SCAN+rVV10 single point (52 atoms, 96 k-points): 33 s on 16 vCPUs (AMD EPYC).", "Together these used 12 vCPU-minutes."]}}